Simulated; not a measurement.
{"formula": "Cs2AgNbSe4", "space_group": "Fddd", "property": "Bader charges", "method": {"name": "r²SCAN+rVV10, with Bader's analysis of the density", "program": "our DFT code", "known_error": "In our tests on over 100 crystals, our DFT code's and VASP's mean charges of an element differed by 0.01 e in the median, and by about 0.3 e at most, in perchlorates, where our DFT code's match a calculation with all the electrons."}, "notes": ["A Bader charge is not an oxidation state: in a salt it's usually smaller, and in an alloy it also counts how the atoms share the space.", "Our own script averages the atoms' charges, and gives any maximum of the density on a bond between two like atoms of a non-metal or metalloid to those atoms.", "The remaining notes are on the crystal's structure and ground state.", "r²SCAN+rVV10 puts Cu's and Ag's filled d levels too high, so such a compound's gap is typically 0.6 to 1.1 eV too narrow, and can close."], "structure": {"origin_choice": 2, "cell": {"a": 6.097, "b": 14.423, "c": 25.071}, "sites": [["Cs", "16g", 0.125, 0.125, 0.4442], ["Ag", "8a", 0.125, 0.125, 0.125], ["Nb", "8b", 0.125, 0.125, 0.625], ["Se", "32h", 0.0965, 0.2761, 0.9316]], "relaxed_in": "r²SCAN+rVV10", "starting_structure": "a measured one from the Crystallography Open Database"}, "values": {"mean_charges_e": {"Cs": 0.81, "Ag": 0.22, "Nb": 1.66, "Se": -0.87}, "mean_basin_volumes_Å3": {"Cs": 39.2, "Ag": 23.0, "Nb": 15.3, "Se": 39.7}}, "ground_state": {"method": "r²SCAN+rVV10", "program": "our DFT code", "energy_above_hull_meV_per_atom": 0, "magnetic_order": "none"}, "run_times": {"this_property": ["Our DFT code, r²SCAN+rVV10 single point with Bader charges (16 atoms, 80 k-points): 16 s on 16 vCPUs (AMD EPYC)."]}}